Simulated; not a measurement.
{"title": "The residual resistivity of Al (fcc) with N between the sites, 2.9 for each 100 of all its sites", "composition, at.%": {"Al": 97.2, "N": 2.8}, "the perfect crystal": "Al (fcc), Fm-3m (225)", "series": ["The residual resistivity of Al (fcc) with N between the sites", "The residual resistivity of Al (fcc) with defects, about 3 for each 100 of all the crystal's sites", "The residual resistivity of conductors with N between the sites, about 3 for each 100 of all the crystal's sites"], "method": "The Kubo–Greenwood formula, summed by our own script on the levels and velocities of plane-wave PAW DFT in VASP 6.6.1, in r²SCAN, PBEsol and LDA, all on structures that PBEsol relaxed at 520 eV on 2×2×2 k-points. Each method has one self-consistent run on each cell, on 8 other inequivalent k-points, at 400 eV, with a Gaussian smearing of 0.1 eV and the PBE PAW datasets N and Al. The runs have no spin, and no moments were tried. A periodic cell conducts perfectly by itself, so each one's conductivity, as a mean over directions, was summed with an added scattering rate η of 0.1 to 0.5 eV (a Lorentzian's half width), and fitted to 1/(ρ + aη) + cη. The result is the cells' mean ρ, and the extrapolation is our own. The atoms are at rest, so it leaves out phonons, as well as grain boundaries, surfaces, spin–orbit coupling and localisation beyond the cell.", "structures found by": "Three supercells of different shapes each had 208 Al sites. In each, 6 N atoms were put at random, but at least 2.45 Å apart, on images of one place. That place is the lowest that the learned potential PET-MAD found for a lone one, by relaxing it from 3 holes and points between neighbours. Each cell was shaken and relaxed on PET-MAD, and PBEsol then relaxed its atoms and its cell. The disorder is frozen in, and wasn't annealed. We didn't calculate whether the crystal would hold so much, or would hold it in this form, so a real film may instead have other defects, clusters or a second phase.", "our tests": "We compared about 680 of our results with about 3 defects for each 100 sites, in PBEsol, with the dilute limit by another method and program, which they needn't match exactly. In hosts with ample carriers, about 530 defects with no spin gave a median of 0.99 times that limit, with four fifths between 0.78 and 1.22 times, and all between 0.3 and 2.5. Another 70 weak scatterers, whose limit is under 5 µΩ·cm, gave 0.8 to 2.3 times, and 34 that were run with spin 0.2 to 1.9. In semimetals and other hosts with few carriers, 46 gave 0.1 to 3.3 times. That leaves out the cases that we call unresolved and ten whose guests lay in another place, and no larger amount was compared. The functionals share these errors, so their spread is no bound on them.", "lab check": "This method narrowly passed its lab check on crystals. r²SCAN (or PBEsol, for three with moments) was off by a factor of 1.32 on average, where our limit for passing is 1.35, against the measured residual resistivities of 21 crystals with 2 to 26% of vacancies or solutes. It gave 0.6 to 1.3 times the measured value, but 3.5 times for one nitride whose perfect crystal is unstable. It put in the right order all ten pairs that differ only in amount, and whose measured values differ by over 20%. None had interstitials or exchanged atoms, and none was of NiAl, TiN, Ru, Mo, Rh or Ir.", "results": {"r²SCAN": {"the residual resistivity, in µΩ·cm": 10.9, "the same from each cell alone, µΩ·cm": [11.5, 10.8, 10.4], "the same from η of 0.2 to 0.6 eV, µΩ·cm": 11.4, "the same for the perfect crystal, which should give zero, µΩ·cm": 0.0, "states at the Fermi level, per eV and atom": 0.36, "the perfect crystal's states there": 0.41}, "PBEsol": {"the residual resistivity, in µΩ·cm": 10.1, "the same from each cell alone, µΩ·cm": [10.7, 10, 9.8], "the same from η of 0.2 to 0.6 eV, µΩ·cm": 10.6, "the same for the perfect crystal, which should give zero, µΩ·cm": 0.1, "states at the Fermi level, per eV and atom": 0.39, "the perfect crystal's states there": 0.43}, "LDA": {"the residual resistivity, in µΩ·cm": 9.9, "the same from each cell alone, µΩ·cm": [10.4, 9.7, 9.6], "the same from η of 0.2 to 0.6 eV, µΩ·cm": 10.3, "the same for the perfect crystal, which should give zero, µΩ·cm": 0.1, "states at the Fermi level, per eV and atom": 0.39, "the perfect crystal's states there": 0.42}}, "the methods' range, as % of their mean": 10, "the resistivity over the number of defects for each 100 of all the sites, µΩ·cm": {"r²SCAN": 3.8, "PBEsol": 3.5, "LDA": 3.4}, "each element's rough share of the states at the Fermi level within the atoms' spheres, in r²SCAN, %": {"Al": 96, "N": 4}, "the relaxed cells, in PBEsol": {"density, g/cm³": 2.76, "the perfect crystal's density, g/cm³": 2.76, "swelling over the perfect crystal with as many sites, % by volume (unsure by 0.5 points or more)": 1.7, "a guest's mean number of host atoms within 1.25 times its distance from the second nearest": {"Al": 4.0}, "the largest principal strain of any cell against the perfect crystal, at equal volumes, % (unsure by up to 2 points)": 0.4, "rms move of the atoms from their sites, Å": 0.05, "shortest and typical distance from an atom of the first element to the nearest of the second, Å": {"N–N": [2.89, 5.58], "N–Al": [1.86, 1.87], "Al–Al": [2.7, 2.81]}}, "the first cell": {"vectors, Å": [[4.032, -10.069, 10.11], [4.04, -8.054, -12.134], [14.169, 6.06, -0.004]], "atoms, Å": [["N", 15.16, -0.97, -5.06], ["N", 17.19, -3.01, -5.04], ["N", 3.02, -5.04, 5.04], ["N", 11.14, -5.02, -11.12], ["N", 5.04, -9.07, 9.11], ["N", 7.08, -9.07, 0.99], ["Al", 18.21, -4.03, -10.11], ["Al", 18.16, -6.05, -8.1], ["Al", 18.16, -8.07, -6.07], ["Al", 16.16, -12.05, -4.07], ["Al", 18.17, -10.06, -4.05], ["Al", 20.21, -8.04, -4.02], ["Al", 16.24, -14.01, -2.11], ["Al", 18.19, -12.06, -2.02], ["Al", 20.19, -10.04, -2.02], ["Al", 12.21, -6.1, -10.04], ["Al", 14.19, -4.01, -10.11], ["Al", 16.17, -2.0, -10.12], ["Al", 10.13, -10.05, -8.09], ["Al", 12.14, -8.06, -8.07], ["Al", 14.16, -6.04, -8.09], ["Al", 16.17, -4.04, -8.13], ["Al", 10.14, -12.06, -6.06], ["Al", 12.14, -10.06, -6.06], ["Al", 14.15, -8.05, -6.07], ["Al", 16.15, -6.08, -6.08], ["Al", 18.27, -4.07, -6.14], ["Al", 10.13, -14.05, -4.04], ["Al", 12.13, -12.07, -4.04], ["Al", 14.15, -10.06, -4.05], ["Al", 16.16, -8.06, -4.05], ["Al", 18.18, -6.07, -4.03], ["Al", 10.17, -16.04, -1.96], ["Al", 12.12, -14.06, -2.03], ["Al", 14.15, -12.03, -2.03], ["Al", 16.16, -10.04, -2.03], ["Al", 18.18, -8.04, -2.03], ["Al", 16.15, -12.04, 0.0], ["Al", 18.18, -10.05, -0.02], ["Al", 20.21, -8.04, -0.01], ["Al", 6.08, -8.06, -10.09], ["Al", 8.08, -6.05, -10.1], ["Al", 10.05, -3.94, -10.04], ["Al", 6.08, -10.04, -8.11], ["Al", 8.1, -8.04, -8.09], ["Al", 10.12, -6.03, -8.05], ["Al", 12.13, -4.01, -8.07], ["Al", 14.12, -2.0, -8.13], ["Al", 16.19, 0.03, -8.14], ["Al", 5.99, -12.04, -5.98], ["Al", 8.12, -10.03, -6.08], ["Al", 10.12, -8.06, -6.07], ["Al", 12.13, -6.04, -6.05], ["Al", 14.1, -4.06, -6.09], ["Al", 16.17, -2.0, -6.24], ["Al", 8.09, -12.06, -4.02], ["Al", 10.12, -10.06, -4.03], ["Al", 12.13, -8.06, -4.05], ["Al", 14.13, -6.06, -4.04], ["Al", 16.1, -4.11, -3.99], ["Al", 8.07, -14.06, -2.01], ["Al", 10.12, -12.06, -2.01], ["Al", 12.13, -10.06, -2.03], ["Al", 14.14, -8.04, -2.02], ["Al", 16.15, -6.04, -2.01], ["Al", 18.18, -4.01, -2.0], ["Al", 8.07, -16.11, 0.03], ["Al", 10.1, -14.08, 0.02], ["Al", 12.12, -12.05, 0.0], ["Al", 14.14, -10.04, 0.0], ["Al", 16.15, -8.04, 0.01], ["Al", 18.17, -6.04, -0.01], ["Al", 14.14, -12.06, 2.03], ["Al", 16.14, -10.05, 2.01], ["Al", 18.19, -8.03, 2.0], ["Al", 4.05, -8.05, -8.12], ["Al", 6.08, -6.02, -8.08], ["Al", 8.09, -4.01, -8.07], ["Al", 6.11, -8.03, -6.07], ["Al", 8.1, -6.02, -6.07], ["Al", 10.11, -4.01, -6.05], ["Al", 12.08, -1.99, -6.07], ["Al", 14.06, 0.1, -6.13], ["Al", 6.1, -10.06, -4.05], ["Al", 8.11, -8.04, -4.06], ["Al", 10.11, -6.03, -4.04], ["Al", 12.11, -4.03, -4.03], ["Al", 14.06, -2.05, -4.0], ["Al", 16.25, 0.11, -3.99], ["Al", 6.06, -12.09, -2.02], ["Al", 8.09, -10.06, -2.05], ["Al", 10.12, -8.04, -2.03], ["Al", 12.13, -6.03, -2.02], ["Al", 14.14, -4.03, -2.01], ["Al", 16.17, -2.0, -1.96], ["Al", 8.09, -12.1, 0.0], ["Al", 10.14, -10.05, 0.0], ["Al", 12.14, -8.04, 0.0], ["Al", 14.14, -6.04, 0.0], ["Al", 16.15, -4.03, 0.0], ["Al", 8.09, -14.1, 2.02], ["Al", 10.12, -12.07, 2.03], ["Al", 12.14, -10.06, 2.03], ["Al", 14.14, -8.04, 2.02], ["Al", 16.16, -6.03, 2.02], ["Al", 18.17, -4.02, 2.02], ["Al", 14.13, -10.05, 4.04], ["Al", 16.15, -8.02, 4.04], ["Al", 18.19, -6.01, 4.03], ["Al", 4.09, -5.99, -6.08], ["Al", 6.09, -4.01, -6.06], ["Al", 8.1, -2.0, -6.06], ["Al", 4.13, -7.99, -3.99], ["Al", 6.1, -6.02, -4.04], ["Al", 8.11, -4.01, -4.05], ["Al", 10.1, -2.0, -4.04], ["Al", 12.09, 0.03, -4.04], ["Al", 14.16, 2.07, -4.04], ["Al", 6.07, -8.05, -2.04], ["Al", 8.11, -6.01, -2.04], ["Al", 10.11, -4.01, -2.03], ["Al", 12.12, -2.0, -2.02], ["Al", 14.15, 0.02, -2.0], ["Al", 5.98, -10.14, -0.06], ["Al", 8.17, -7.96, -0.06], ["Al", 10.13, -6.01, 0.0], ["Al", 12.14, -4.03, 0.0], ["Al", 14.14, -2.01, 0.0], ["Al", 16.19, 0.02, 0.0], ["Al", 6.05, -12.11, 2.02], ["Al", 8.16, -10.12, 2.1], ["Al", 10.15, -8.04, 2.02], ["Al", 12.13, -6.03, 2.02], ["Al", 14.14, -4.02, 2.01], ["Al", 16.16, -2.01, 2.02], ["Al", 8.1, -12.09, 4.06], ["Al", 10.14, -10.07, 4.05], ["Al", 12.13, -8.04, 4.04], ["Al", 14.14, -6.02, 4.04], ["Al", 16.17, -4.03, 4.03], ["Al", 14.14, -8.03, 6.07], ["Al", 16.17, -6.02, 6.05], ["Al", 18.19, -4.03, 6.03], ["Al", 6.06, -14.06, 4.04], ["Al", 4.07, -4.01, -4.04], ["Al", 6.09, -2.01, -4.05], ["Al", 8.1, 0.01, -4.04], ["Al", 4.04, -6.03, -2.01], ["Al", 6.09, -4.02, -2.02], ["Al", 8.1, -2.01, -2.03], ["Al", 10.11, 0.0, -2.02], ["Al", 12.12, 2.03, -2.02], ["Al", 14.17, 4.01, -2.03], ["Al", 4.0, -8.05, 0.01], ["Al", 6.08, -5.99, 0.0], ["Al", 8.11, -4.0, -0.01], ["Al", 10.11, -2.01, 0.0], ["Al", 12.13, 0.01, -0.01], ["Al", 14.16, 2.01, -0.01], ["Al", 6.01, -7.99, 2.08], ["Al", 8.1, -5.99, 2.02], ["Al", 10.12, -4.01, 2.02], ["Al", 12.13, -2.01, 2.01], ["Al", 14.15, 0.01, 2.0], ["Al", 6.06, -10.08, 4.06], ["Al", 8.1, -8.06, 4.08], ["Al", 10.12, -6.03, 4.04], ["Al", 12.12, -4.02, 4.04], ["Al", 14.13, -2.02, 4.04], ["Al", 16.1, -0.06, 3.97], ["Al", 6.06, -12.08, 6.06], ["Al", 8.11, -10.07, 6.06], ["Al", 10.11, -8.05, 6.05], ["Al", 12.13, -6.03, 6.05], ["Al", 14.14, -4.01, 6.05], ["Al", 16.16, -2.04, 6.05], ["Al", 12.14, -8.05, 8.05], ["Al", 14.15, -6.03, 8.07], ["Al", 16.13, -4.02, 8.08], ["Al", 2.02, -4.03, -2.02], ["Al", 4.06, -2.02, -2.02], ["Al", 6.1, -0.01, -2.04], ["Al", 4.05, -4.02, -0.01], ["Al", 6.07, -2.01, -0.01], ["Al", 8.1, -0.03, -0.01], ["Al", 10.14, 2.0, -0.01], ["Al", 12.14, 4.03, -0.01], ["Al", 4.04, -6.02, 1.98], ["Al", 6.08, -4.0, 2.02], ["Al", 8.11, -2.02, 2.02], ["Al", 10.13, -0.01, 2.02], ["Al", 12.15, 2.01, 2.01], ["Al", 4.02, -8.1, 4.04], ["Al", 6.11, -6.02, 4.05], ["Al", 8.1, -4.02, 4.04], ["Al", 10.12, -2.01, 4.04], ["Al", 12.12, 0.0, 4.04], ["Al", 6.08, -8.06, 6.04], ["Al", 8.1, -6.03, 6.06], ["Al", 10.11, -4.01, 6.07], ["Al", 12.12, -2.01, 6.06], ["Al", 6.13, -10.13, 8.02], ["Al", 8.11, -8.05, 8.08], ["Al", 10.11, -6.02, 8.05], ["Al", 2.03, -2.04, 0.01], ["Al", 4.08, -0.01, -0.01], ["Al", 6.03, 1.96, -0.07], ["Al", 2.02, -4.03, 1.99], ["Al", 4.06, -2.0, 2.0], ["Al", 6.08, -0.02, 2.02], ["Al", 4.11, -3.95, 3.98], ["Al", 4.13, -6.1, 6.11], ["Al", 3.95, -8.01, 8.02], ["Al", 18.14, -2.06, -12.05]]}, "run_times": ["relaxations with the learned potential PET-MAD, and not DFT, 5 runs (59 to 214 atoms): 28 to 49 s each on 4 vCPUs (AMD EPYC, Intel Xeon).", "PBEsol relaxation, in VASP, 4 runs (208 to 214 atoms): 620 to 1,230 s each on 32 vCPUs (AMD EPYC).", "r²SCAN single point with optical matrix elements, in VASP, 6 runs (208 to 214 atoms): 812 to 8,489 s each on 32 vCPUs (AMD EPYC, Intel Xeon).", "PBEsol single point with optical matrix elements, in VASP, 6 runs (208 to 214 atoms): 321 to 1,075 s each on 32 vCPUs (AMD EPYC, Intel Xeon).", "LDA single point with optical matrix elements, in VASP, 6 runs (208 to 214 atoms): 353 to 1,041 s each on 32 vCPUs (AMD EPYC, Intel Xeon)."]}